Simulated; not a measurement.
{"material": "amorphous SiO₂/largely crystalline HfO₂ with an oxide layer of 75% Tl and 25% Sc", "family": "dipole layers between amorphous silica and largely crystalline hafnia", "design": {"dopant": "Sc", "codopant": "Tl", "share": 75}, "added_cations_1e14_per_cm2": {"Sc": 1.81, "Tl": 5.44}, "method": "Learned potentials made this structure. NEP89 quenched the two films, and PET-MAD relaxed them, and then, with every mass set to 25 u, melted the middle of the stack at 5000 K, held it at 3200 K for 4.5 ps, cooled it to 1400 K in 9 ps and then to 100 K, and relaxed it. r²SCAN at 500 eV (PAW, Γ point, dipole correction) then relaxed it for up to 12 steps, towards 0.12 eV/Å. Atoms tagged 0 stayed where the potentials put them, and those tagged 2 moved as one body. The undoped stacks' and crystalline oxides' values were calculated beforehand in the DFT code, with the same PAW files. A threshold shift is the vacuum step of a blank, which is the same stack with a layer of HfO₂, less this stack's.", "check_against_measurements": "This method missed its check: for six elements, differences between mean shifts were 0.32 V off, where 0.25 was allowed and predicting no change gives 0.44. That supports a large change's direction, and not its size. The other quantities are unchecked. Measured with Sc alone, in other stacks: −0.05 V for a whole film of its oxide, with fixed charge taken out (Adachi et al., ECS Transactions 11(4), 157, 2007). No measured shift was compared for Tl.", "limits": "There is no silicon channel, gate metal or fixed charge, and the layer was put at the interface by hand. The potentials have no explicit long-range electrostatics. PET-MAD's energies favour large dipoles more than r²SCAN's do, so it probably exaggerates differences between layers. The slab's free faces can set its gap. The melt's height is fixed by an assumed volume for each oxide, which the added thickness mostly repeats.", "note": "This is one small glass. Its step scatters from glass to glass by 0.6 to 1.2 V, depending on the layer, so only the mean of many is a prediction. A state's shares are as the DFT code divides it among the atoms, and another division would give other shares.", "zero_of_the_shifts": "The blank only adds HfO₂ to HfO₂, which should shift nothing, yet its vacuum step lies 0.26 ± 0.05 V from that of the stack with no layer, for an unknown cause. So the zero of these shifts is unsure by about that much, and those from the blank were mostly more negative than the measured ones.", "threshold_shift_of_all_cells_V": {"mean": -1.043, "standard_error": 0.072, "cells": 125, "mean_from_the_stack_with_no_layer": -0.776}, "r2SCAN": {"vacuum_step_hafnia_less_silica_eV": -0.189, "slab_gap_eV": 3.343, "highest_filled_state_shares": {"Si": 0.01, "O": 0.68, "Hf": 0.03, "Tl": 0.28, "Sc": 0.0}, "lowest_empty_state_shares": {"Si": 0.08, "O": 0.4, "Hf": 0.01, "Tl": 0.51, "Sc": 0.0}, "threshold_shift_V": -1.052, "largest_force_left_eV_per_angstrom": 0.11, "dopants": {"Sc": {"effective_coordination_number": 3.83, "oxygen_bond_angstrom": 2.014, "share_of_its_oxygens_on_Si": 0.33, "share_of_its_oxygens_on_Hf": 0.67}, "Tl": {"effective_coordination_number": 3.67, "oxygen_bond_angstrom": 2.659, "share_of_its_oxygens_on_Si": 0.52, "share_of_its_oxygens_on_Hf": 0.65}}, "Si_O_Si_bridges": 41, "oxygens_on_one_Si": 14, "O_O_bonds": 0}, "structure_from_the_learned_potentials": {"cell_angstrom": [10.5, 10.5, 29.0], "elements": "Si Si O O O O Si Si O Si Si Si O O Si O O O O O Si Si Si O Si Si O O Si Si O Si O O O O O Si Si O O O O O O O O O O O Si O Si O O O Si O O O Si O O O O O O O O Si Si O O O O O Hf Hf Hf O O O Hf O O O O O Hf O Hf O Hf O O O O Hf O O Hf O Hf Hf Hf O O Hf Hf O Hf O O O O O Hf O O O O O Hf Hf Hf O Hf O Hf O O O O O O Hf O O O O O Hf O Hf Tl Sc Tl Tl Tl O O O O Tl Tl O O Sc", "tags": "11101110100010000010101010011111000100001110011001001010010111100110010111211111121212222121212112221222111211222212111221212112221111222222112111111111111111", "positions_angstrom": [[1.857, 0.495, 12.141], [7.942, 1.174, 9.185], [2.404, 5.785, 9.586], [2.651, 1.291, 7.216], [2.468, 9.726, 12.956], [9.808, 5.438, 12.36], [3.797, 8.864, 12.414], [8.625, 1.405, 6.107], [9.285, 1.997, 15.322], [2.862, 2.906, 7.147], [1.826, 6.92, 8.5], [10.411, 3.842, 6.057], [3.883, 3.961, 13.709], [6.499, 3.457, 7.38], [7.624, 4.631, 7.424], [4.256, 3.054, 6.226], [7.015, 5.874, 6.6], [8.949, 10.359, 5.684], [5.033, 9.845, 12.324], [7.37, 8.236, 5.559], [9.322, 1.264, 11.93], [3.783, 0.12, 7.254], [3.598, 4.596, 9.802], [3.461, 9.398, 6.223], [8.649, 4.269, 12.418], [7.291, 8.768, 8.765], [8.755, 1.414, 7.75], [9.51, 4.192, 16.459], [9.459, 3.593, 14.98], [6.807, 4.117, 10.008], [8.216, 0.731, 12.962], [6.192, 6.534, 16.784], [2.096, 7.242, 5.354], [6.136, 8.044, 7.875], [7.091, 1.838, 5.621], [5.176, 2.25, 12.155], [9.135, 4.276, 6.97], [0.604, 6.722, 5.841], [6.324, 7.329, 6.411], [3.176, 3.6, 8.605], [2.575, 1.866, 12.604], [0.263, 0.685, 12.393], [7.112, 2.504, 9.734], [7.843, 4.937, 8.988], [9.776, 2.42, 5.475], [7.554, 8.05, 10.146], [1.533, 8.379, 9.162], [1.421, 3.504, 6.64], [3.222, 7.095, 7.676], [8.245, 4.054, 13.97], [3.409, 7.758, 6.198], [8.639, 8.682, 7.806], [0.377, 5.584, 13.695], [4.869, 7.239, 5.69], [3.425, 8.411, 10.882], [10.0, 7.893, 5.576], [8.78, 8.806, 6.157], [2.024, 0.148, 10.544], [7.026, 10.352, 9.013], [7.354, 4.528, 11.487], [3.792, 2.975, 12.43], [7.788, 6.699, 16.653], [3.197, 3.926, 11.2], [5.224, 0.85, 7.03], [3.758, 9.966, 8.715], [9.394, 2.908, 11.873], [5.254, 4.67, 9.8], [0.204, 5.249, 5.22], [0.657, 6.54, 7.458], [2.711, 9.366, 9.804], [5.748, 2.313, 6.508], [9.057, 0.874, 10.356], [3.412, 6.433, 19.059], [4.048, 3.108, 17.003], [7.753, 2.54, 23.774], [6.24, 1.557, 14.954], [9.738, 7.414, 16.567], [5.697, 2.061, 16.739], [4.933, 7.782, 19.483], [3.388, 8.953, 19.161], [0.349, 3.994, 14.22], [2.503, 6.045, 23.768], [8.157, 0.137, 15.271], [10.195, 2.543, 23.717], [9.33, 9.189, 15.876], [7.755, 6.039, 23.769], [2.496, 9.544, 23.772], [10.148, 7.796, 21.76], [8.9, 7.792, 23.347], [0.945, 9.498, 20.076], [6.313, 9.54, 22.247], [0.83, 2.486, 20.189], [8.9, 0.789, 23.349], [1.0, 6.102, 20.18], [7.426, 4.286, 21.957], [10.204, 6.52, 14.808], [8.75, 9.855, 19.536], [3.647, 0.791, 23.347], [4.899, 0.79, 21.762], [7.428, 0.788, 21.961], [0.294, 4.339, 19.608], [4.899, 7.789, 21.76], [3.647, 7.793, 23.344], [3.649, 4.292, 23.349], [10.364, 0.682, 19.599], [0.171, 1.379, 17.761], [8.906, 4.356, 18.992], [1.063, 6.045, 22.241], [7.051, 0.616, 19.286], [5.4, 0.671, 18.101], [6.313, 6.039, 22.246], [7.427, 7.791, 21.959], [4.899, 4.29, 21.764], [10.15, 0.791, 21.761], [2.862, 5.794, 16.035], [10.196, 6.044, 23.714], [3.403, 4.921, 17.654], [1.627, 4.252, 18.173], [9.706, 7.318, 18.655], [2.177, 7.795, 21.953], [2.178, 0.794, 21.955], [6.308, 9.332, 20.102], [6.312, 2.537, 22.247], [9.003, 2.5, 17.476], [1.06, 9.544, 22.242], [7.047, 3.26, 17.518], [1.641, 7.785, 19.118], [10.191, 9.544, 23.716], [1.064, 2.543, 22.244], [2.502, 2.544, 23.773], [5.645, 5.317, 17.832], [5.591, 7.855, 17.584], [6.607, 6.252, 20.1], [1.853, 5.984, 13.293], [4.938, 9.54, 23.714], [8.9, 4.288, 23.344], [4.944, 2.54, 23.721], [4.946, 6.044, 23.72], [7.748, 9.54, 23.78], [2.178, 4.293, 21.957], [1.241, 7.866, 17.231], [6.926, 4.355, 19.272], [10.15, 4.289, 21.759], [3.652, 5.848, 14.262], [6.938, 7.47, 13.491], [6.11, 0.729, 13.112], [1.873, 2.027, 15.877], [3.548, 8.98, 16.341], [3.366, 1.072, 19.475], [6.322, 2.578, 20.075], [4.094, 7.584, 13.33], [7.752, 0.795, 17.191], [5.447, 6.292, 15.357], [9.542, 8.188, 11.225], [0.339, 3.76, 9.82], [6.756, 9.597, 14.497], [8.695, 1.843, 19.419], [8.574, 7.97, 20.018]]}, "structure_after_r2SCAN": {"cell_angstrom": [10.5, 10.5, 29.0], "elements": "Si Si O O O O Si Si O Si Si Si O O Si O O O O O Si Si Si O Si Si O O Si Si O Si O O O O O Si Si O O O O O O O O O O O Si O Si O O O Si O O O Si O O O O O O O O Si Si O O O O O Hf Hf Hf O O O Hf O O O O O Hf O Hf O Hf O O O O Hf O O Hf O Hf Hf Hf O O Hf Hf O Hf O O O O O Hf O O O O O Hf Hf Hf O Hf O Hf O O O O O O Hf O O O O O Hf O Hf Tl Sc Tl Tl Tl O O O O Tl Tl O O Sc", "tags": "11101110100010000010101010011111000100001110011001001010010111100110010111211111121212222121212112221222111211222212111221212112221111222222112111111111111111", "positions_angstrom": [[1.737, 0.499, 12.111], [7.927, 1.182, 9.182], [2.398, 5.797, 9.582], [2.651, 1.291, 7.216], [2.309, 9.72, 12.932], [9.606, 5.413, 12.44], [3.63, 8.836, 12.415], [8.625, 1.405, 6.107], [8.924, 2.003, 15.389], [2.862, 2.906, 7.147], [1.826, 6.92, 8.5], [10.411, 3.842, 6.057], [3.715, 3.966, 13.706], [6.499, 3.457, 7.38], [7.624, 4.631, 7.424], [4.256, 3.054, 6.226], [7.015, 5.874, 6.6], [8.949, 10.359, 5.684], [4.866, 9.817, 12.326], [7.37, 8.236, 5.559], [9.184, 1.244, 11.973], [3.783, 0.12, 7.254], [3.59, 4.611, 9.786], [3.461, 9.398, 6.223], [8.45, 4.246, 12.475], [7.291, 8.768, 8.765], [8.755, 1.414, 7.75], [9.041, 4.206, 16.542], [9.106, 3.601, 15.072], [6.773, 4.12, 9.974], [8.059, 0.684, 12.966], [5.786, 6.516, 16.864], [2.096, 7.242, 5.354], [6.136, 8.044, 7.875], [7.091, 1.838, 5.621], [5.059, 2.254, 12.146], [9.135, 4.276, 6.97], [0.604, 6.722, 5.841], [6.324, 7.329, 6.411], [3.176, 3.6, 8.605], [2.442, 1.888, 12.539], [0.149, 0.694, 12.395], [7.075, 2.506, 9.704], [7.843, 4.937, 8.988], [9.776, 2.42, 5.475], [7.537, 8.03, 10.137], [1.509, 8.403, 9.095], [1.421, 3.504, 6.64], [3.222, 7.095, 7.676], [7.952, 4.063, 13.998], [3.409, 7.758, 6.198], [8.639, 8.682, 7.806], [0.104, 5.568, 13.821], [4.869, 7.239, 5.69], [3.312, 8.403, 10.866], [10.0, 7.893, 5.576], [8.78, 8.806, 6.157], [1.94, 0.158, 10.513], [7.026, 10.352, 9.013], [7.226, 4.525, 11.473], [3.681, 2.982, 12.428], [7.384, 6.698, 16.778], [3.15, 3.953, 11.179], [5.224, 0.85, 7.03], [3.758, 9.966, 8.715], [9.215, 2.885, 11.981], [5.232, 4.693, 9.755], [0.204, 5.249, 5.22], [0.657, 6.54, 7.458], [2.66, 9.387, 9.779], [5.748, 2.313, 6.508], [9.004, 0.892, 10.378], [2.929, 6.38, 19.107], [3.597, 3.076, 17.006], [7.209, 2.498, 23.818], [5.912, 1.532, 14.956], [9.346, 7.373, 16.651], [5.248, 2.023, 16.722], [4.438, 7.735, 19.54], [2.888, 8.905, 19.2], [0.038, 3.994, 14.385], [1.959, 6.002, 23.811], [7.847, 0.126, 15.362], [9.651, 2.501, 23.76], [8.977, 9.164, 15.994], [7.211, 5.996, 23.813], [1.952, 9.502, 23.815], [9.604, 7.753, 21.804], [8.356, 7.75, 23.39], [0.423, 9.457, 20.119], [5.769, 9.498, 22.29], [0.319, 2.442, 20.228], [8.356, 0.747, 23.392], [0.518, 6.042, 20.234], [6.882, 4.244, 22.001], [9.875, 6.523, 14.88], [8.215, 9.807, 19.579], [3.103, 0.749, 23.391], [4.355, 0.748, 21.806], [6.884, 0.745, 22.004], [-0.169, 4.293, 19.636], [4.355, 7.747, 21.804], [3.103, 7.75, 23.388], [3.105, 4.25, 23.392], [9.834, 0.637, 19.662], [-0.327, 1.352, 17.832], [8.415, 4.292, 19.064], [0.519, 6.002, 22.284], [6.526, 0.578, 19.322], [4.925, 0.626, 18.072], [5.769, 5.996, 22.289], [6.883, 7.749, 22.002], [4.355, 4.248, 21.807], [9.606, 0.749, 21.805], [2.545, 5.791, 16.049], [9.652, 6.002, 23.758], [2.94, 4.881, 17.683], [1.139, 4.236, 18.17], [9.29, 7.299, 18.743], [1.633, 7.753, 21.996], [1.634, 0.752, 21.999], [5.756, 9.316, 20.147], [5.768, 2.495, 22.291], [8.515, 2.495, 17.548], [0.516, 9.502, 22.285], [6.552, 3.211, 17.576], [1.15, 7.734, 19.192], [9.647, 9.502, 23.76], [0.52, 2.501, 22.287], [1.958, 2.502, 23.816], [5.189, 5.288, 17.863], [5.145, 7.824, 17.649], [6.095, 6.206, 20.143], [1.575, 5.945, 13.382], [4.394, 9.498, 23.758], [8.356, 4.246, 23.388], [4.4, 2.498, 23.764], [4.402, 6.002, 23.764], [7.204, 9.498, 23.823], [1.634, 4.251, 22.001], [0.814, 7.822, 17.292], [6.43, 4.3, 19.333], [9.606, 4.247, 21.802], [3.402, 5.828, 14.295], [6.707, 7.424, 13.563], [5.941, 0.702, 13.116], [1.399, 1.851, 16.037], [3.09, 8.909, 16.431], [2.902, 1.016, 19.539], [5.79, 2.527, 20.109], [3.865, 7.531, 13.308], [7.303, 0.777, 17.222], [5.134, 6.296, 15.393], [9.451, 8.203, 11.322], [0.461, 3.792, 10.179], [6.522, 9.584, 14.483], [8.175, 1.797, 19.466], [8.091, 7.926, 20.078]]}, "run_times": ["melt and quench of 2 cells with the learned potential PET-MAD, 64 runs (158 atoms): 2,250 to 5,019 s each on 4 vCPUs (AMD EPYC, Intel Xeon).", "r²SCAN relaxation, 125 runs (158 atoms): 89 to 966 s each on 16 vCPUs (AMD EPYC, Intel Xeon).", "HSE06 single point, 4 runs (158 atoms): 521 to 695 s each on 16 vCPUs (AMD EPYC, Intel Xeon)."]}